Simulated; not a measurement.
{"formula": "ZrPt2Au", "space_group": "I4/mmm", "property": "relaxed structure and formation energy", "method": {"name": "r²SCAN", "program": "our DFT code", "known_error": "On alloys and other crystals with few anions or none in our tests, it missed measured formation enthalpies by 0.05 eV per atom and volumes by 1.5% on average. Its competing phases and elements may have used any of our builds. Put on one zero, their energies agreed within 0.13 meV per atom in nine of ten, but about one magnetic run in fifty ended in another state."}, "notes": ["A learned potential took the relaxation's first steps, and DFT finished it. No distortion of lower symmetry was looked for, except any that an order of spins or orbitals brings, so the crystal may be unstable against one.", "The values with spin–orbit coupling rest on a further run, with no atom moved. All the others leave it out. In our tests on six compounds, our DFT code and VASP differed by 0.01 eV per atom on average in the coupling's effect on the formation energy.", "The hull is built from a list of measured and predicted phases of these elements, in the same method. Most of those were relaxed by a learned potential and then loosely by DFT, which in a few left the potential's cell as it was.", "In our tests the cohesive energies of 22 transition metals missed by 0.4 eV per atom on average, and a compound carries its elements' errors in proportion.", "The states at the Fermi level are averaged over about 0.1 eV.", "The formation energy is relative to ω-Zr (lower in r²SCAN than its usual form), fcc Pt and fcc Au.", "Our list of phases has no other structure of this formula, so none was compared."], "values": {"formation_energy_eV_per_atom": -0.908, "energy_above_hull_meV_per_atom": 26, "cohesive_energy_eV_per_atom": 6.03, "band_gap_eV": 0.0, "states_at_fermi_level_per_eV_per_atom": 0.3, "unenhanced_sommerfeld_coefficient_mJ_per_K2_per_mol_of_atoms": 0.7, "density_g_per_cm3": 16.69, "volume_Å3_per_atom": 16.87, "magnetic_order": "none", "formation_energy_with_spin_orbit_eV_per_atom": -0.894, "band_gap_with_spin_orbit_eV": 0.0, "states_at_fermi_level_with_spin_orbit_per_eV_per_atom": 0.31, "dimensions_of_bonding": 3, "is_polar": false, "nearest_neighbours_Å": {"Pt–Au": 2.88, "Zr–Pt": 2.88}, "neighbours": {"Zr": "8 Pt at 2.88 Å and 4 Au at 2.89 Å [cuboctahedron]", "Pt": "4 Zr at 2.88 Å, 4 Au at 2.88 Å and 4 Pt at 2.89 Å [cuboctahedron]", "Au": "8 Pt at 2.88 Å and 4 Zr at 2.89 Å [cuboctahedron]"}, "lowest_mixture_of_other_formulas": [{"formula": "ZrPt3", "space_group": "P6_3/mmc", "share_of_atoms": 0.6, "formation_energy_eV_per_atom": -1.119, "structure_is_from": "the Materials Project"}, {"formula": "ZrAu4", "space_group": "Pnma", "share_of_atoms": 0.25, "formation_energy_eV_per_atom": -0.464, "structure_is_from": "the Materials Project"}, {"formula": "ZrPtAu", "space_group": "Cmcm", "share_of_atoms": 0.15, "formation_energy_eV_per_atom": -0.975, "structure_is_from": "Alexandria"}], "energy_above_that_mixture_meV_per_atom": 26}, "structure": {"cell": {"a": 4.082, "c": 8.102}, "sites": [["Zr", "2a", 0, 0, 0], ["Pt", "4d", 0, 0.5, 0.25], ["Au", "2b", 0, 0, 0.5]], "relaxed_in": "r²SCAN", "before_relaxation": {"source": "a calculated one from the Alexandria database", "space_group": "I4/mmm", "cell": {"a": 4.117, "c": 8.157}, "sites": [["Zr", "2a", 0, 0, 0], ["Pt", "4d", 0, 0.5, 0.25], ["Au", "2b", 0, 0, 0.5]]}}, "notes_on_the_results": {"notes": ["No lower state came from starting with parallel spins."]}, "run_times": {"relaxation_and_ground_state": ["The learned potential PET-MAD, first guess at the structure, which DFT may not use (4 atoms): 15 s on 4 vCPUs (AMD EPYC).", "Our DFT code, r²SCAN single point, 4 runs (4 atoms): from 6 s (128 k-points, spin-polarised) to 8 s (432 k-points, spin-polarised, light settings) on 4 vCPUs, summing to 29 s.", "Our DFT code, r²SCAN relaxation (4 atoms, 600 k-points, 5 steps): 10 s on 4 vCPUs (Intel Xeon).", "Our DFT code, r²SCAN relaxation (4 atoms, 3,456 k-points, 5 steps): 12 s on 16 vCPUs (AMD EPYC).", "Our DFT code, r²SCAN single point with band energies (4 atoms, 800 k-points, bands at 278 k-points): 12 s on 4 vCPUs (Intel Xeon).", "Our DFT code, r²SCAN single point with density of states (4 atoms, 2,025 k-points): 18 s on 4 vCPUs (AMD EPYC).", "Our DFT code, r²SCAN+SOC single point with density of states (4 atoms, 2,025 k-points): 11 s on 16 vCPUs (AMD EPYC).", "Together these used 12 vCPU-minutes."]}}